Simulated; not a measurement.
{"formula": "CoNi2Ir", "space_group": "P2/m", "property": "magnetic moments under pressure", "method": {"name": "r²SCAN, from cells of slightly less and more volume with the shape and atoms relaxed, at 0 K", "program": "dft", "known_error": "In our tests of r²SCAN on three strongly magnetic metals, the net moment's fall with pressure was within 12% of the measured one in two of them, but three times too small in YFe₂, and in 29 crystals whose d ln m/d ln V was 1 or more, another meta-GGA found no magnetic order in half, and typically differed by a factor of two in the rest."}, "notes": ["The values leave out spin–orbit coupling.", "The remaining notes are on the crystal's structure and ground state.", "r²SCAN puts the magnetic metals Cr, Fe and Co too low in energy beside many of their compounds, so one that has been made can seem unstable, most of all where that element is among its competing phases.", "r²SCAN can give a metal moments that are too large, or that the real one lacks, and can choose the wrong order."], "values": {"log_moment_slope_with_log_volume": 1.03, "hydrostatic_bulk_modulus_GPa": 244}, "structure": {"cell": {"a": 4.371, "b": 2.581, "c": 4.383, "beta": 108.24}, "sites": [["Co", "1a", 0, 0, 0], ["Ni", "1f", 0, 0.5, 0.5], ["Ni", "1g", 0.5, 0, 0.5], ["Ir", "1e", 0.5, 0.5, 0]], "relaxed_in": "r²SCAN", "starting_structure": "a calculated one from the Alexandria database"}, "ground_state": {"method": "r²SCAN", "program": "dft", "energy_above_hull_meV_per_atom": 43, "magnetic_order": "ferromagnetic"}, "notes_on_the_results": {"notes": ["With 2% less and more volume (steps of 0.02 in ln V), and the shape and atoms relaxed, in the same magnetic order, the pressure changes by +5.13 and −4.62 GPa, which is a bulk modulus of 244 GPa. Each 1% of volume changes a by 0.33%, b by 0.33% and c by 0.33%, and the angles too.", "The integral of the spin density's size, which is 1.12 μB per atom, changes by −1.99% when squeezed and by +2.13% when stretched, so d ln m/d ln V is 1.03. The net moment changes by −0.071 and +0.077 μB per formula unit."]}, "run_times": {"this_property": ["r²SCAN relaxation in a fixed cell, 9 runs (4 atoms, 4,290 k-points, spin-polarised, 1 step): 19 to 55 s each on 16 vCPUs, summing to 4.3 min."]}}